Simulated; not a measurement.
{"formula": "TaSe4Cl6", "space_group": "P-1", "property": "band gap", "method": {"name": "HSE06, without phonons or spin–orbit coupling, but for the values that name the coupling", "program": "dft", "known_error": ""}, "notes": ["Whether the gap is direct is judged in the zone of the magnetic cell, which is twice as large as the crystal's primitive cell and folds its bands.", "That is with the moments along c, and is only an estimate, since a magnet's band edges may be other states in the two methods.", "The remaining notes are on the crystal's structure and ground state.", "r²SCAN+rVV10 can choose the wrong magnetic order, or give one to a crystal that really has none."], "caution": "The crystal's structure or ground state is in some doubt; see the notes after the results.", "values": {"band_gap_eV": 1.11, "gap_type": "indirect", "least_direct_gap_eV": 1.22, "band_gap_with_spin_orbit_eV": 1.09, "sizes_of_the_largest_moments_within_atomic_spheres_μB": {"Se": 0.14}}, "structure": {"cell": {"a": 7.226, "b": 7.236, "c": 8.797, "alpha": 57.52, "beta": 65.13, "gamma": 52.44}, "sites": [["Ta", "1a", 0, 0, 0], ["Se", "2i", 0.3654, 0.397, 0.7048], ["Se", "2i", 0.3529, 0.7851, 0.5066], ["Cl", "2i", 0.0164, 0.214, 0.1203], ["Cl", "2i", 0.112, 0.6394, 0.2674], ["Cl", "2i", 0.4024, 0.8663, 0.8736]], "relaxed_in": "r²SCAN+rVV10", "starting_structure": "a calculated one from the Open Quantum Materials Database"}, "ground_state": {"method": "r²SCAN+rVV10", "program": "dft", "energy_above_hull_meV_per_atom": 36, "band_gap_eV": 0.43, "band_gap_with_spin_orbit_eV": 0.41, "magnetic_order": "antiferromagnetic"}, "notes_on_the_results": {"notes": ["The gap with spin–orbit coupling is HSE06's, less the 0.02 eV that the coupling takes from the gap in r²SCAN+rVV10 on this structure.", "The remaining notes are on the crystal's structure and ground state.", "The crystal's relaxation moved far from the starting structure.", "Each spin is spread over several atoms or lies between them. The spin density's absolute value adds up to 1.04 μB per formula unit, and the moments within atomic spheres, without their signs, to 0.53. The state that counts as parallel spins has a net moment of 1.00 μB per formula unit.", "Another opposed order of its spins, which wasn't relaxed, may lie as low, and would have somewhat different moments and bands."]}, "run_times": {"this_property": ["HSE06 single point with band energies (22 atoms, 18 k-points, bands at 7 k-points, spin-polarised): 3.3 min on 32 vCPUs (Intel Xeon)."]}}